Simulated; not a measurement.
{"step": "BH3* → BH2* + H*", "face": "Rh(100)", "about": "Part of a network of reactions for the thermal atomic layer deposition of Rh on itself. The slab was cut from the crystal at rev-vdW-DF2's lattice (a = 3.811 Å), and is 7.6 Å thick, with its lowest 60% of atoms held. In rev-vdW-DF2 its surface energy is 14% above that of the lowest face that was tried, (111). In rev-vdW-DF2's tests of this slab with Cl, CO and an adatom, a finer k-mesh than the energies' moved an energy of adsorption by up to 0.01 eV (0.6%), a wider cell (where the site was the same) by 0.007 eV (0.4%), and more held layers by 0.02 eV (1.1%), where the percentages are of those energies' mean size.", "method": "Plane-wave PAW DFT in our DFT code. rev-vdW-DF2 made the structures and vibrations, from starts that learned potentials proposed, and r²SCAN+rVV10, optB88-vdW and RPBE are single points on those structures. optB88-vdW is close kin to rev-vdW-DF2, so their agreement shows little, and RPBE has no dispersion, so it binds large fragments too weakly. A star marks what is adsorbed. Each fragment is alone in its cell on a clean face, where a film that grows is crowded and rough. Energies are electronic, with no zero-point energy unless they say so. The slab is Rh80, with its lowest 48 atoms held, in a cell of 1.16 nm² by 22.5 Å, with a dipole correction. Its k-mesh is 2×2 shifted for structures and 3×3 for energies, which are extrapolated from a Gaussian smearing of 0.2 eV. Each energy had a search for lower electronic states. rev-vdW-DF2's also tested for a magnet, and the other methods have spin only where it found one. Wavenumbers are with the slab held still, so by the reduced mass the stretch of a bond to one of its atoms is too low, by up to about half where that atom is much the lighter. Reactants and products are each at their lowest found, and apart, from runs that aren't among those timed here. Free molecules and solids were relaxed in rev-vdW-DF2 too, in cells and meshes of their own, and each method has one cutoff for them and the slab. Atoms count as bonded within 1.22 times the sum of their covalent radii plus 0.1 Å, and hollows of different stacking aren't told apart.", "search": "The learned potential PET-MAD began 18 scans and 40 guesses with the bonds half made, and refined the lowest, which it also tried at 24 other places. Another learned potential climbed from 32 copies of the lowest tops. DFT tried 1 of the lowest paths, and a lower one may exist. Moves between sites and conformers are taken to be faster than the step. One calculator jumped between all these structures, which is the likely cause of any warning on its trajectory's energy.", "known_errors": ["Against 15 barriers of small molecules on Ru, Rh, Ir and NiAl, derived from measurements (three are those of functionals that match molecular beams, one of them RPBE), the mean absolute error was 0.41 eV (46% of the mean size) in rev-vdW-DF2, 0.50 (55%) in r²SCAN+rVV10, 0.35 (39%) in optB88-vdW and 0.16 (18%) in RPBE. On average rev-vdW-DF2 put the 7 from the gas 0.56 eV (77%) too low, the 5 splittings on the surface 0.29 eV (31%) too low and the 3 recombinations 0.28 eV (22%) too high. In rev-vdW-DF2, 29 differences between them of over 0.2 eV (0.87 on average) were 58% off, and 86% had the right sign. So rev-vdW-DF2 missed our pass mark (0.2 eV and 25%, with differences under 50% off and 85% right in sign). RPBE met it. Trends between faces are barely tested. No measured case had a halogen, a precursor or a large ligand, or was on Mo or a silicide.", "A random 162 steps were searched again on PET-MAD alone, about three times as hard and from another seed. In rev-vdW-DF2 its top was over 0.1 eV lower (about 14% of a typical barrier) in 24, and that much higher in 11. Only 10 of the lower ones were converged saddles that lead to the products, and those were at most 0.5 eV lower.", "As a test of the program alone, VASP made r²SCAN+rVV10 single points on the same structures for 1099 steps of smaller fragments without spin. Its barriers differed from our DFT code's by a mean 0.004 eV (0.6% of their mean size), and by at most 0.03."], "outcome": "The top is a saddle that was converged on DFT's forces, with a negative curvature along its mode. DFT relaxations from its two sides gave the structures before and after it. Those could stop at 0.05 eV/Å, so either may be a shelf and no true minimum.", "top_above_the_reactants_eV": {"rev-vdW-DF2": 0.04, "r²SCAN+rVV10": 0.01, "optB88-vdW": 0.06, "RPBE": 0.06, "range": "0.05 eV, of values near zero (0.05 eV without RPBE)"}, "top_above_the_free_molecule_eV": {"rev-vdW-DF2": -2.83, "r²SCAN+rVV10": -3.26, "optB88-vdW": -2.49, "RPBE": -2.16, "range": "1.10 eV, 41% of their mean size (0.77 eV without RPBE)", "signs": "agree"}, "reaction_energy_eV": {"rev-vdW-DF2": -0.45, "r²SCAN+rVV10": -0.56, "optB88-vdW": -0.4, "RPBE": -0.39, "range": "0.17 eV, 38% of their mean size (0.16 eV without RPBE)", "signs": "agree"}, "rates": {"about": "By transition-state theory, at kT/h over the highest in free energy of the top and the two sides, with no tunnelling, diffusion or count of equivalent paths. Where two fragments meet, a constant is per site, and is to be multiplied by both coverages. The adsorbate's atoms vibrate harmonically on a rigid slab, with imaginary modes and those under 50 cm⁻¹ raised to that, which understates the entropy of what is loosely bound.", "°C": [200, 300, 400], "forward": {"rev-vdW-DF2_zero_point_change_to_the_top_eV": -0.06, "rev-vdW-DF2_prefactor_over_the_top_at_300_°C_per_s": "1.2e+13", "log10_rate_constant_per_s": {"rev-vdW-DF2": [13.0, 13.1, 13.1], "r²SCAN+rVV10": [13.0, 13.1, 13.1], "optB88-vdW": [13.0, 13.1, 13.1], "RPBE": [13.0, 13.1, 13.1], "range": [0.0, 0.0, 0.0], "range_without_RPBE": [0.0, 0.0, 0.0]}}, "backward": {"rev-vdW-DF2_zero_point_change_to_the_top_eV": 0.02, "rev-vdW-DF2_prefactor_over_the_top_at_300_°C_per_s": "9.2e+12", "log10_rate_constant_per_s": {"rev-vdW-DF2": [7.3, 8.4, 9.1], "r²SCAN+rVV10": [6.1, 7.4, 8.2], "optB88-vdW": [7.9, 8.8, 9.4], "RPBE": [7.9, 8.9, 9.5], "range": [1.8, 1.5, 1.3], "range_without_RPBE": [1.8, 1.4, 1.2]}}, "from_the_gas": {"about": "Of an ideal gas that is trapped at every collision, and then either leaves or takes this step, on 15 sites a nm².", "collisions_per_site_and_s_at_10_Pa": [22000.0, 20000.0, 18000.0], "log10_chance_per_collision": {"rev-vdW-DF2": [0.0, 0.0, 0.0], "r²SCAN+rVV10": [0.0, 0.0, 0.0], "optB88-vdW": [0.0, 0.0, 0.0], "RPBE": [0.0, 0.0, 0.0], "range": [0.0, 0.0, 0.0], "range_without_RPBE": [0.0, 0.0, 0.0]}}}, "in_rev-vdW-DF2": {"apart": {"BH3*": "B to 4 Rh; H to 1 Rh (×2); H to 2 Rh", "BH2*": "B to 5 Rh; H to 2 Rh (×2)", "H*": "H to 2 Rh"}, "along_the_path": {"before": {"eV_against_the_top_on_the_structures_mesh": -0.04, "parting_B1–H4_Å": 1.4, "bonded": "B to 4 Rh; H to 2 Rh; H to 1 Rh (×2)"}, "top": {"eV_against_the_top_on_the_structures_mesh": 0.0, "parting_B1–H4_Å": 1.75, "bonded": "B to 5 Rh; H to 2 Rh; H to 1 Rh (×2)"}, "after": {"eV_against_the_top_on_the_structures_mesh": -0.49, "parting_B1–H4_Å": 3.25, "bonded": "B to 5 Rh; H to 2 Rh (×3)"}}, "at_the_top": {"bonds_to_the_slab_Å": {"B1–Rh(s)": [2.06, 2.06, 2.16, 2.17, 2.63], "H2–Rh(s)": [1.84, 1.93], "H3–Rh(s)": [1.71], "H4–Rh(s)": [1.61]}, "own_bonds_Å": {"B1–H2": 1.43, "B1–H3": 1.42}, "bader_charge_e": 0.01, "bader_charges_e": {"B1": 0.53, "H2": -0.23, "H3": -0.21, "H4": -0.07}, "work_function_eV": {"clean": 5.37, "with_it": 5.31}, "d_band_centre_of_the_bonded_atoms_when_clean_eV": -1.81, "largest_move_of_a_slab_atom_Å": 0.14, "wavenumbers_cm-1": "459i 224 263 415 492 541 611 754 967 1362 1623 1838", "structure_Å": "B1 0.00 0.00 0.82; H2 -1.33 -0.06 1.35; H3 0.63 0.99 1.62; H4 0.80 -1.33 1.64; Rh(s) -0.08 0.00 -1.81; Rh(s) 1.31 -1.42 0.11; Rh(s) 1.33 1.41 0.11; Rh(s) -1.48 -1.40 0.09; Rh(s) -1.49 1.39 0.09"}}, "notes": ["No barrier was sought between the gas and its adsorbed state."], "run_times": ["a search for a fragment's poses with the learned potential PET-MAD (84 atoms): 246 s on 16 vCPUs (AMD EPYC).", "a search for a step's saddles with the learned potential PET-MAD (84 atoms): 857 s on 16 vCPUs (Intel Xeon).", "rev-vdW-DF2 search for a saddle and its ends in our DFT code, with the learned potential PET-MAD choosing the steps (84 atoms): 474 s on 16 vCPUs (AMD EPYC).", "rev-vdW-DF2 relaxation of a slab in our DFT code (80 atoms): 67 s on 16 vCPUs (Intel Xeon).", "rev-vdW-DF2 single point on a slab in our DFT code, with a search for lower electronic states, 3 runs (80 to 84 atoms): 26 to 531 s each on 16 vCPUs (AMD EPYC).", "r²SCAN+rVV10 single point on a slab in our DFT code, with a search for lower electronic states, 2 runs (80 to 84 atoms): 191 to 309 s each on 16 vCPUs (AMD EPYC, Intel Xeon).", "optB88-vdW single point on a slab in our DFT code, with a search for lower electronic states, 2 runs (80 to 84 atoms): 62 to 98 s each on 16 vCPUs (AMD EPYC, Intel Xeon).", "RPBE single point on a slab in our DFT code, with a search for lower electronic states, 2 runs (80 to 84 atoms): 41 to 88 s each on 16 vCPUs (AMD EPYC, Intel Xeon).", "searches for saddles and their ends with a learned potential, and not DFT (84 atoms): 30 s on one shared H100.", "rev-vdW-DF2 force constants of an adsorbate by finite differences in our DFT code (84 atoms): 483 s on 16 vCPUs (AMD EPYC)."]}